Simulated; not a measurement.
{"formula": "Li4Ca(BO3)2", "space_group": "Pnnm", "property": "Seebeck coefficient against doping and temperature", "of": {"carriers": "holes"}, "method": {"name": "Boltzmann equation at a constant relaxation time, on r²SCAN's bands with spin–orbit coupling", "program": "The DFT code and BoltzTraP2 26.3.1", "known_error": "In our only tests with gaps over 1 eV in r²SCAN, on three oxides and TiCoSb, whose gaps reach 2.2 eV, it fell short of all 14 measured coefficients, typically by a third. Our checks add no k-points between the lines that a note describes, so a value can occasionally be off by several times what they show, above all where many bands cross near an edge, as in a supercell."}, "notes": ["Each mass is that of one parabolic band with as many holes and the same conductivity or Seebeck coefficient.", "The values without an axis are for grains of all orientations side by side.", "While one sign of carrier conducts, the coefficient depends on how the relaxation time changes with energy, and not on its length. The second set of values has scattering in proportion to the density of states, which in doped crystals missed measurements by more, nearly always falling short, and sometimes had the wrong sign.", "Doping only moves the Fermi level in the static crystal's bands, which is crude at 10²¹ per cm³. Phonon drag and polarons are left out, and whether the crystal can be so doped or so heated isn't calculated.", "The remaining notes are on the crystal's structure and ground state.", "The gap in r²SCAN is typically 20 to 30% too narrow, by our tests."], "caution": "Some of these results are doubtful; see the notes after them.", "values": {"net_doping_per_cm3": [1e+18, 1e+19, 1e+20, 1e+21], "seebeck_coefficient_microvolt_per_K": {"300 K": [846, 648, 450, 251], "600 K": [897, 698, 500, 301], "900 K": [921, 723, 524, 325]}, "seebeck_coefficient_with_scattering_by_density_of_states_microvolt_per_K": {"300 K": [845, 646, 449, 261], "600 K": [943, 745, 547, 350], "900 K": [972, 773, 575, 376]}, "seebeck_coefficient_by_axis_microvolt_per_K": {"a": {"300 K": [836, 637, 439, 241], "600 K": [901, 702, 504, 306], "900 K": [936, 738, 539, 341]}, "b": {"300 K": [851, 653, 454, 254], "600 K": [895, 696, 498, 299], "900 K": [916, 717, 519, 320]}, "c": {"300 K": [845, 646, 448, 251], "600 K": [897, 699, 500, 302], "900 K": [919, 720, 522, 323]}}, "conductivity_over_relaxation_time_1e18_per_ohm_m_s": {"300 K": [0.0021, 0.021, 0.2, 2.0], "600 K": [0.0016, 0.016, 0.16, 1.6], "900 K": [0.0015, 0.015, 0.15, 1.5]}, "conductivity_over_relaxation_time_by_axis_1e18_per_ohm_m_s": {"a": {"300 K": [0.0016, 0.016, 0.15, 1.5], "600 K": [0.0012, 0.012, 0.12, 1.2], "900 K": [0.0011, 0.011, 0.11, 1.1]}, "b": {"300 K": [0.0039, 0.039, 0.39, 3.8], "600 K": [0.0031, 0.031, 0.31, 3.1], "900 K": [0.0028, 0.028, 0.28, 2.8]}, "c": {"300 K": [0.00068, 0.0068, 0.068, 0.65], "600 K": [0.00054, 0.0054, 0.054, 0.53], "900 K": [0.00049, 0.0049, 0.049, 0.49]}}, "fermi_level_below_the_valence_band_top_eV": {"300 K": [-0.2, -0.14, -0.08, -0.02], "600 K": [-0.44, -0.33, -0.21, -0.08], "900 K": [-0.7, -0.52, -0.34, -0.16]}, "conductivity_mass_in_electron_masses": {"300 K": [14, 14, 14, 14], "600 K": [17, 17, 17, 18], "900 K": [19, 19, 19, 19]}, "seebeck_mass_in_electron_masses": {"300 K": [15, 15, 15, 15], "600 K": [11, 11, 11, 11], "900 K": [9.1, 9.1, 9.1, 9.0]}, "highest_power_factor_over_relaxation_time_1e10_W_per_m_K2_s": {"300 K": 12, "600 K": 14, "900 K": 16}, "doping_at_that_power_factor_per_cm3": {"300 K": 1e+21, "600 K": 1e+21, "900 K": 1e+21}, "seebeck_coefficient_at_that_power_factor_microvolt_per_K": {"300 K": 251, "600 K": 301, "900 K": 325}, "gap_of_these_bands_eV": 5.52}, "structure": {"cell": {"a": 8.055, "b": 9.211, "c": 3.464}, "sites": [["Li", "4g", 0.169, 0.4523, 0], ["Li", "4g", 0.4854, 0.8019, 0], ["Ca", "2a", 0, 0, 0], ["B", "4g", 0.2274, 0.7098, 0], ["O", "4g", 0.0711, 0.6499, 0], ["O", "4g", 0.2526, 0.8584, 0], ["O", "4g", 0.3647, 0.6188, 0]], "relaxed_in": "r²SCAN", "starting_structure": "a calculated one from the Materials Project"}, "ground_state": {"method": "r²SCAN", "program": "dft", "energy_above_hull_meV_per_atom": 0, "magnetic_order": "none"}, "notes_on_the_results": {"notes": ["The holes are so heavy that they may hop rather than move in bands, which the calculation assumes.", "The bands have a gap of 5.52 eV, against a gap of 5.52 eV without spin–orbit coupling.", "Within 0.3 eV of their top, the valence bands have maxima at Γ (one valley), at the zone-boundary point k = (0.5, 0, 0) (one valley, 0.02 eV lower), at the zone-boundary point k = (0, 0.5, 0) (one valley, 0.04 eV lower) and at the zone-boundary point k = (0.5, 0.5, 0.5) (one valley, 0.19 eV lower). Here k is in the reciprocal axes of the conventional cell. Valleys with a barrier of under 15 meV between them count as one. Where two bands cross, the interpolation can make the crossing look like a valley.", "The sums count the calculated bands' states within 1.2 eV of the band edges, with BoltzTraP2's limit on the Fermi function's argument (fd._FD_XMAX) set to 60. For the second set, our script finds the mean squared velocity at each energy in bins of 0.005 meV, on up to eight randomly shifted k-meshes.", "BoltzTraP2 interpolated the bands from 470 k-points that symmetry leaves distinct, and misses further points near the edges by about 1 meV. The crystal's lattice planes lie up to 9.2 Å apart, so each k-point near a band edge was put on a line of 12 across the zone, at right angles to those planes. As a check, the sums were repeated with lines of half as many, and with a Fourier series that is smoother from one line to the next, each time with other random shifts. That changes the given tables of Seebeck coefficients and conductivities by 4% or less, with a coefficient's size taken as at least 86 μV/K and at most 500.", "The highest power factor is sought among the dopings of 10¹⁷ to 10²¹ per cm³ that give the coefficient the carriers' own sign, and leave the Fermi level within 0.5 eV of the gap. At 300, 600 and 900 K it is still rising at one of those limits."]}, "run_times": {"this_property": ["r²SCAN+SOC single point with band energies, 3 runs (26 atoms, 40 k-points): from 16 s (bands at 36 k-points) to 78 s (bands at 130 k-points) on 16 vCPUs (Intel Xeon), summing to 2.0 min.", "r²SCAN+SOC single point with band energies, 2 runs (26 atoms, 40 k-points): 1.8 min (bands at 149 k-points) and 4.2 min (bands at 150 k-points) on 16 vCPUs (Intel Xeon).", "BoltzTraP2, band interpolation and Boltzmann transport, 3 runs (26 atoms, 18 bands): from 36 s (288 irreducible k-points) to 44 s (470 irreducible k-points) on 4 vCPUs (AMD EPYC), summing to 2.0 min.", "BoltzTraP2, band interpolation and search for valleys (26 atoms, 18 bands, 177 irreducible k-points): 2 s on 4 vCPUs (AMD EPYC).", "Together these used 2.3 vCPU-hours."]}}